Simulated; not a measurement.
{"formula": "InAlSe2", "space_group": "P-1", "property": "spin–orbit splittings at the band edges", "method": {"name": "r²SCAN with spin–orbit coupling", "program": "dft", "known_error": "In our tests on 11 semiconductors with no atom heavier than tellurium, r²SCAN's split-off energies were typically 5% under the measured ones (in Carrier and Wei, arXiv:cond-mat/0403409), while its gaps are usually too narrow, and its spin splittings have had only one test against measurement (Sakano et al., arXiv:1205.3005)."}, "notes": ["The bands, and so the gap, were made self-consistent with spin–orbit coupling, with no atom moved.", "The crystal has an inversion, which with time reversal keeps every level twofold, so no band's spins are split.", "Coordinates of k are in the reciprocal axes of the conventional cell."], "caution": "The crystal's structure or ground state is in some doubt; see the notes after the results.", "values": {"r²SCAN_gap_without_the_coupling_eV": 0.86, "r²SCAN_gap_with_the_coupling_eV": 0.84, "valence_top_at": "zone-boundary point k = (0.5, −0.5, 0)", "conduction_bottom_at": "zone-boundary point k = (0.5, −0.5, 0.5)", "valence_spin_splitting_meV": 0, "valence_spin_splitting_coefficient_α_eV_Å": 0, "conduction_spin_splitting_meV": 0, "conduction_spin_splitting_coefficient_α_eV_Å": 0}, "structure": {"cell": {"a": 6.158, "b": 6.361, "c": 6.974, "alpha": 104.51, "beta": 102.56, "gamma": 118.33}, "sites": [["In", "2i", 0.2138, 0.1931, 0.4006], ["Al", "2i", 0.2534, 0.5153, 0.0002], ["Se", "2i", 0.1461, 0.6483, 0.2987], ["Se", "2i", 0.3254, 0.1712, 0.9962]], "relaxed_in": "r²SCAN+rVV10", "starting_structure": "a calculated one from the Alexandria database"}, "ground_state": {"method": "r²SCAN+rVV10", "program": "dft", "energy_above_hull_meV_per_atom": 62, "magnetic_order": "none"}, "notes_on_the_results": {"notes": ["Without the coupling, neither edge is a threefold level that lies clear of the other bands, so no split-off energy is given.", "The remaining notes are on the crystal's structure and ground state.", "The crystal lies 62 meV per atom above another structure of this formula, one from OQMD in space group I4/mcm.", "At its size, the gap in r²SCAN+rVV10 is typically 20 to 40% too narrow, by our tests, and can be under half the real one."]}, "run_times": {"this_property": ["r²SCAN single point (8 atoms, 4×4×4 k-mesh): 10 s on 4 vCPUs (AMD EPYC).", "r²SCAN single point (8 atoms, 6×6×6 k-mesh): 11 s on 16 vCPUs (AMD EPYC).", "r²SCAN single point with band energies, 2 runs (8 atoms, 5×5×5 k-mesh): 9 s (bands at 73 k-points) and 10 s (bands at 373 k-points) on 16 vCPUs (AMD EPYC).", "r²SCAN single point with band energies, 2 runs (8 atoms, 5×5×5 k-mesh): 14 s (bands at 15 k-points) and 18 s (bands at 30 k-points) on 4 vCPUs (AMD EPYC).", "r²SCAN+SOC single point with band energies (8 atoms, 100 k-points, with a search for the band edges over many further k-points): 17 s on 16 vCPUs (AMD EPYC).", "Together these used 15 vCPU-minutes."]}}